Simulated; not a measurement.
{"formula": "HoPO4", "space_group": "I4_1/amd", "property": "the optical frequencies, with the atoms that move in each", "method": {"name": "lattice dynamics at Γ, starting from the crystal as relaxed in HSE06+D3", "program": "our DFT code", "run_in": "HSE06+D3", "as_run": ["Our DFT code calculated the vibrations at Γ by perturbation theory in HSE06+D3, for the relaxed crystal."], "in_general": "The harmonic frequencies at the zone centre of the primitive cell are calculated in the ground state's own method and magnetic order, for a metal or an insulator. They leave out the longitudinal shift, anharmonicity and the rest of the zone, so they can't show that a crystal is stable. Against 15 or more crystals' measurements, r²SCAN's and HSE06's highest frequency was typically 2 or 3% off, more if soft. Our DFT code gives the force constants, or VASP the forces on displaced atoms, from which our own scripts take them. The scripts impose the crystal's symmetry and the acoustic sum rule, and find the modes.", "caveats": ["Our PAW files hold the 4f electrons of Ho in the core, as those of a trivalent ion, so its 4f moments and levels are left out unless a method treats that shell by name."]}, "notes": ["Our DFT code calculated the vibrations at Γ by perturbation theory in HSE06+D3, for the relaxed crystal."], "structure": {"origin_choice": 2, "cell": {"a": 6.818, "c": 5.965}, "sites": [["Ho", "4a", 0, 0.75, 0.125], ["P", "4b", 0, 0.25, 0.375], ["O", "16h", 0, 0.0743, 0.2145]], "relaxed_in": "HSE06+D3", "starting_structure": "a measured one from the Crystallography Open Database"}, "values": {"lowest_optical_vibration_at_Γ_in_cm⁻¹": 113, "highest_vibration_at_Γ_without_the_longitudinal_shift_in_cm⁻¹": 1096}, "notes_on_the_results": {"notes": ["Optical vibrations at Γ in cm⁻¹, each with the element that has the largest share of its kinetic energy: 113 (100% O), 136 (×2, 74% Ho), 145 (94% Ho), 187 (×2, 74% O), 206 (×2, 49% O), 233 (100% O), 273 (54% O), 306 (×2, 72% O), 312 (66% O), 329 (100% O), 343 (×2, 96% O), 423 (100% O), 491 (100% O), 521 (×2, 71% O), 567 (100% O), 585 (×2, 78% O), 639 (66% O), 664 (71% O), 1016 (100% O), 1023 (×2, 59% O), 1031 (100% O), 1053 (×2, 60% O), 1094 (55% O), 1096 (60% O). In a polar crystal these are the transverse frequencies.", "Each element's frequency in cm⁻¹, if one of its atoms moved in every primitive cell, all in step, with the other atoms held, as a root mean square over sites and directions: Ho 159, P 756 and O 613. The root mean square of all the frequencies at Γ, with the three acoustic ones as zero, is 592 cm⁻¹."]}, "run_times": {"this_calculation": ["Our DFT code, HSE06+D3 DFPT Γ-point phonons with their ground state (12 atoms, 4×4×4 k-mesh): 5.9 min on 16 vCPUs (Intel Xeon)."]}}